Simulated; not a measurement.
{"formula": "Sr4Al3Si", "space_group": "Pmm2", "property": "electric field gradients and quadrupole couplings", "method": {"name": "r²SCAN", "program": "dft", "known_error": "In our tests on 74 crystals, none a known magnet or with a U, 83 quadrupole couplings lay typically 10% from the measured ones, but small ones can be far off, and in four salts with nearly degenerate d orbitals Fe's Mössbauer splittings were mostly 1.6 to 3 times too large."}, "notes": ["The gradients are for atoms at rest. Vzz is the tensor's principal value of largest size. A coupling is the size of eQVzz/h, for the isotope's tabulated quadrupole moment Q (Stone, IAEA, INDC(NDS)-0833, 2021). A site's number counts its element's sites in the structure's order.", "The gradients are those of the magnetic state, whose order, uneven filling of the orbitals or slight distortion can give a site a gradient or an asymmetry that the structure's symmetry forbids. Where it makes a site's atoms differ, the largest is given. An NQR line leaves out the hyperfine field of that order, which would split it."], "caution": "Some of these results are doubtful; see the notes after them.", "values": {"sites": {"Sr1": {"Vzz_1e21_V_per_m2": 0.12, "asymmetry": 0.69, "isotope": "87Sr", "quadrupole_coupling_size_MHz": 0.876, "highest_NQR_line_MHz": 0.14}, "Sr2": {"Vzz_1e21_V_per_m2": -0.68, "asymmetry": 0.56, "isotope": "87Sr", "quadrupole_coupling_size_MHz": 5.03, "highest_NQR_line_MHz": 0.816}, "Sr3": {"Vzz_1e21_V_per_m2": -2.32, "asymmetry": 0.75, "isotope": "87Sr", "quadrupole_coupling_size_MHz": 17.1, "highest_NQR_line_MHz": 2.71}, "Sr4": {"Vzz_1e21_V_per_m2": -0.94, "asymmetry": 0.34, "isotope": "87Sr", "quadrupole_coupling_size_MHz": 6.9, "highest_NQR_line_MHz": 1.14}, "Al1": {"Vzz_1e21_V_per_m2": -1.63, "asymmetry": 0.94, "Vzz_axis": "along a", "isotope": "27Al", "quadrupole_coupling_size_MHz": 5.79, "highest_NQR_line_MHz": 1.55}, "Al2": {"Vzz_1e21_V_per_m2": -0.56, "asymmetry": 0.71, "Vzz_axis": "along c", "isotope": "27Al", "quadrupole_coupling_size_MHz": 1.99, "highest_NQR_line_MHz": 0.551}, "Al3": {"Vzz_1e21_V_per_m2": -1.85, "asymmetry": 0.71, "Vzz_axis": "along a", "isotope": "27Al", "quadrupole_coupling_size_MHz": 6.57, "highest_NQR_line_MHz": 1.82}, "Si": {"Vzz_1e21_V_per_m2": 1.13, "asymmetry": 0.61}}}, "structure": {"cell": {"a": 4.411, "b": 4.824, "c": 12.085}, "sites": [["Sr", "1a", 0, 0, 0], ["Sr", "1b", 0, 0.5, 0.4965], ["Sr", "1c", 0.5, 0, 0.2761], ["Sr", "1d", 0.5, 0.5, 0.7891], ["Al", "1a", 0, 0, 0.7007], ["Al", "1b", 0, 0.5, 0.1943], ["Al", "1c", 0.5, 0, 0.5836], ["Si", "1d", 0.5, 0.5, 0.0752]], "relaxed_in": "r²SCAN", "starting_structure": "a calculated one from the Alexandria database"}, "ground_state": {"method": "r²SCAN", "program": "dft", "energy_above_hull_meV_per_atom": 51, "magnetic_order": "ferromagnetic", "kind_of_order_is_decided_in_this_method": false}, "notes_on_the_results": {"notes": ["By Löwdin's projections, Al1's p orbital along the axis of Vzz holds 0.78 electrons, and the two across it 0.84 each on average; Al2's p orbital along the axis of Vzz holds 0.83 electrons, and the two across it 0.74 each on average; Al3's p orbital along the axis of Vzz holds 0.78 electrons, and the two across it 0.83 each on average. These counts move charge from anions to cations, so they compare only between sites with like neighbours, and to about 0.03 electron. In our tests an imbalance of under 0.2 electron followed the gradient poorly.", "At Sr1, Sr2, Sr3, Sr4 and Si, a coarser mesh of k-points may change the gradient by up to a quarter, or by 0.04 × 10²¹ V/m² where it is small.", "Where the asymmetry is near 1, Vzz's sign and axis say little.", "The remaining notes are on the crystal's structure and ground state.", "The magnetic order is undecided, since no order with opposed spins was tried. DFT often gives a metal weak moments that the real one lacks, so this one's may not be real."]}, "run_times": {"this_property": ["r²SCAN single point with electric field gradients, 2 runs (8 atoms, spin-polarised): 27 s (720 k-points) and 72 s (1,540 k-points) on 16 vCPUs (AMD EPYC).", "r²SCAN single point (8 atoms, 336 k-points, spin-polarised): 40 s on 16 vCPUs (Intel Xeon).", "Together these used 37 vCPU-minutes."]}}